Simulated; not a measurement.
{"formula": "Mg2Ru2Sn", "space_group": "P4/mbm", "property": "relaxed structure and formation energy", "method": {"name": "r²SCAN", "program": "dft", "known_error": "On alloys and other crystals with few anions or none in our tests, it missed measured formation enthalpies by 0.05 eV per atom and volumes by 1.5% on average. Its competing phases and elements may have used any of our builds. Put on one zero, their energies agreed within 0.13 meV per atom in nine of ten, but about one magnetic run in fifty ended in another state."}, "notes": ["A learned potential took the relaxation's first steps, and DFT finished it. No distortion of lower symmetry was looked for, except any that an order of spins or orbitals brings, so the crystal may be unstable against one.", "The values with spin–orbit coupling rest on a further run, with no atom moved and the spins started along c. All the others leave it out.", "The hull is built from a list of measured and predicted phases of these elements, in the same method. Most of those were relaxed by a learned potential and then loosely by DFT, which in a few left the potential's cell as it was.", "In our tests the cohesive energies of 22 transition metals missed by 0.4 eV per atom on average, and a compound carries its elements' errors in proportion.", "The states at the Fermi level are averaged over about 0.1 eV.", "The formation energy is relative to hcp Mg, hcp Ru and grey Sn.", "Our list of phases has no other structure of this formula, so none was compared.", "r²SCAN puts grey tin, the reference for Sn, about 0.1 eV per atom too far below white tin, the metal (against the real difference in Mehl et al., arXiv:2010.07168). So a metal's formation energy can be about 0.1 eV too high for each Sn atom, as our fit to measured intermetallics also finds, with a wide scatter. That changes its energy above the hull only where elemental Sn is a competing phase.", "The magnetic orders were compared without spin–orbit coupling, which is strong on Ru, and can change which is lowest."], "caution": "Some of these results are doubtful; see the notes after them.", "structure": {"cell": {"a": 6.583, "c": 4.216}, "sites": [["Mg", "4g", 0.1645, 0.6645, 0], ["Ru", "4h", 0.3694, 0.8694, 0.5], ["Sn", "2b", 0, 0, 0.5]], "relaxed_in": "r²SCAN", "before_relaxation": {"source": "a calculated one from the Alexandria database", "space_group": "P4/mbm", "cell": {"a": 6.682, "c": 4.127}, "sites": [["Mg", "4g", 0.1629, 0.6629, 0], ["Ru", "4h", 0.3671, 0.8671, 0.5], ["Sn", "2b", 0, 0, 0.5]]}}, "values": {"formation_energy_eV_per_atom": -0.089, "energy_above_hull_meV_per_atom": 86, "cohesive_energy_eV_per_atom": 3.94, "band_gap_eV": 0.0, "states_at_fermi_level_per_eV_per_atom": 0.56, "unenhanced_sommerfeld_coefficient_mJ_per_K2_per_mol_of_atoms": 1.32, "density_g_per_cm3": 6.72, "volume_Å3_per_atom": 18.27, "magnetic_order": "ferromagnetic", "kind_of_order_is_decided_in_this_method": false, "net_moment_μB_per_formula_unit": 0.61, "formation_energy_with_spin_orbit_eV_per_atom": -0.088, "band_gap_with_spin_orbit_eV": 0.0, "states_at_fermi_level_with_spin_orbit_per_eV_per_atom": 0.58, "dimensions_of_bonding": 3, "is_polar": false, "nearest_neighbours_Å": {"Ru–Ru": 2.43, "Ru–Sn": 2.58, "Mg–Ru": 2.84}, "neighbours": {"Mg": "6 Ru (2 at 2.84 and 4 at 2.88 Å), 5 Mg (1 at 3.06 and 4 at 3.48 Å) and 4 Sn at 3.24 Å", "Ru": "1 Ru at 2.43 Å, 2 Sn at 2.58 Å and 6 Mg (2 at 2.84 and 4 at 2.88 Å)", "Sn": "4 Ru at 2.58 Å and 8 Mg at 3.24 Å [distorted cuboctahedron]"}, "lowest_mixture_of_other_formulas": [{"formula": "MgRuSn", "space_group": "P4/nmm", "share_of_atoms": 0.6, "formation_energy_eV_per_atom": -0.215, "structure_is_from": "OQMD"}, {"formula": "Mg3Ru2", "space_group": "P4_132", "share_of_atoms": 0.333, "formation_energy_eV_per_atom": -0.138, "structure_is_from": "the Materials Project"}, {"formula": "Ru", "share_of_atoms": 0.067}], "energy_above_that_mixture_meV_per_atom": 86}, "notes_on_the_results": {"notes": ["The magnetic order is undecided, since the lowest states are too close to rank with confidence. DFT often gives a metal weak moments that the real one lacks, so this one's may not be real."]}, "run_times": {"relaxation_and_ground_state": ["The learned potential PET-MAD, first guess at the structure, which DFT may not use (10 atoms): 10 s on 4 vCPUs (Intel Xeon).", "r²SCAN single point, 5 runs (10 atoms): from 11 s (48 k-points, spin-polarised) to 34 s (180 k-points, spin-polarised, light settings) on 4 vCPUs (Intel Xeon), summing to 92 s.", "r²SCAN single point, 10 runs (spin-polarised): from 7 s (20 atoms, 96 k-points, light settings) to 38 s (20 atoms, 256 k-points) on 16 vCPUs, summing to 3.4 min.", "r²SCAN relaxation, 2 runs (spin-polarised): 9 s (10 atoms, 192 k-points, 7 steps) and 86 s (20 atoms, 256 k-points, 5 steps) on 16 vCPUs.", "r²SCAN single point, 2 runs (10 atoms, 180 k-points, spin-polarised, light settings): 2.4 to 3.6 min each on 4 vCPUs (Intel Xeon).", "r²SCAN single point with band energies (10 atoms, 512 k-points, bands at 138 k-points, spin-polarised): 27 s on 16 vCPUs (Intel Xeon).", "r²SCAN single point with density of states (10 atoms, 175 k-points, 1,400-point k-mesh for the density of states, spin-polarised): 13 s on 16 vCPUs (Intel Xeon).", "r²SCAN+SOC single point with density of states (10 atoms, 175 k-points, 1,400-point k-mesh for the density of states): 50 s on 16 vCPUs (Intel Xeon).", "Together these used 2.2 vCPU-hours."]}}